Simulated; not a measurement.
{"formula": "MoFe2GaN", "space_group": "P4/mmm", "property": "orbital make-up of the electronic states", "method": {"name": "r²SCAN, with Löwdin's projections of the states", "program": "our DFT code", "known_error": "In our tests on 61 crystals, our DFT code and VASP agreed within 0.05 eV on a centre and 1 point on a share nine times in ten, but another choice of orbitals often changes a share by 10 to 60% of itself, and typically moves a centre by 0.1 eV, or by 0.3 for an early metal's d and 0.7 for a metal's p."}, "notes": ["Our DFT code projects the states on free atoms' orbitals, made orthogonal by Löwdin's method, and our own script averages over energy, so counts and shares are approximate.", "A shell's centre is the mean energy of the middle 80% of its filled states, over all its element's atoms, and its marks are the means around their 10% and 90% points. Its count includes its share of the bonds, so a formally empty shell has one too.", "What a shell has below the lowest energy that is counted, as in the 2s bands of N, O and F, is left out, so its count can be short.", "Energies are from the Fermi level, and states are counted down to −12 eV, or −17 for Ga 4s. A shell may have gaps between its marks, so its centre is a mean and needn't be a level. Weight in a distant band can pull a mark far out, and the centre too.", "Densities of states are of both spins, and are converged to about 5%, except beside narrow peaks and in dips. Those at the Fermi level are averaged over about 0.1 eV, so beside a steep edge they take in its tail.", "The rest of the states lies in shells that aren't named, such as most elements' outer s, or in no orbital, as between the atoms. Most metals' empty p shells aren't projected on, so their neighbours' counts and shares take in part of that weight.", "The remaining notes are on the crystal's structure and ground state.", "r²SCAN can give a metal moments that are too large, or that the real one lacks, and can choose the wrong order."], "values": {"filled_shells": {"Mo 4d": {"electrons_per_atom": 5.2, "centre_eV": -3.08, "lower_mark_eV": -7.5, "upper_mark_eV": -0.7}, "Fe 3d": {"electrons_per_atom": 6.7, "centre_eV": -2.64, "lower_mark_eV": -5.5, "upper_mark_eV": -0.6}, "Ga 4s": {"electrons_per_atom": 1.2, "centre_eV": -7.75, "lower_mark_eV": -9.1, "upper_mark_eV": -4.3}, "Ga 4p": {"electrons_per_atom": 2.4, "centre_eV": -3.67, "lower_mark_eV": -6.4, "upper_mark_eV": -1.5}, "N 2p": {"electrons_per_atom": 4.2, "centre_eV": -7.01, "lower_mark_eV": -8.7, "upper_mark_eV": -3.8}}, "states_at_the_fermi_level_per_eV_per_atom": 0.44, "mean_states_per_eV_per_atom_in_ranges_from_the_fermi_level": {"−1.5 to 0 eV": 0.7, "−0.3 to 0 eV": 0.51, "0 to 0.3 eV": 0.36, "0 to 1.5 eV": 0.65}, "shares_at_the_fermi_level_percent": {"Fe 3d": 69, "Mo 4d": 20, "Ga 4p": 5, "N 2p": 1, "the rest": 5}, "states_at_the_fermi_level_per_eV_per_atom_of_its_element": {"Mo 4d": 0.43, "Fe 3d": 0.76, "Ga 4s": 0.01, "Ga 4p": 0.11, "N 2p": 0.032}}, "structure": {"cell": {"a": 3.809, "c": 4.089}, "sites": [["Mo", "1a", 0, 0, 0], ["Fe", "2e", 0, 0.5, 0.5], ["Ga", "1c", 0.5, 0.5, 0], ["N", "1b", 0, 0, 0.5]], "relaxed_in": "r²SCAN", "starting_structure": "a calculated one from the Alexandria database"}, "ground_state": {"method": "r²SCAN", "program": "our DFT code", "energy_above_hull_meV_per_atom": 144, "magnetic_order": "ferromagnetic"}, "notes_on_the_results": {"notes": ["Within 1.5 eV of the Fermi level the density of states, per eV and atom and averaged over about 0.1 eV, is highest (1.10) at the upper end of that range. Within 1.5 eV of the Fermi level it is lowest (0.32) at +0.25 eV."]}, "run_times": {"this_property": ["Our DFT code, r²SCAN single point with density of states (5 atoms, 9×9×9 k-mesh, 4,624-point k-mesh for the density of states, spin-polarised): 17 s on 16 vCPUs (AMD EPYC)."]}}